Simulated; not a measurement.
{"formula": "ZrNi4Ag", "space_group": "F-43m", "property": "surface energy and work function", "of": {"face": "(1 0 0)", "terminations": ["2 Ni, with Zr at 0.84 Å beneath it as cut", "Ag, with 2 Ni at 0.85 Å beneath it as cut"]}, "method": {"name": "r²SCAN on a slab", "program": "dft", "known_error": "In our r²SCAN tests, work functions were 0.2 eV too low on average and up to 0.7 (37 faces of 16 crystals), and five elements' mean surface energies within 21% of measurement; compounds' are untested."}, "notes": ["The slab has no spin, so any moment that Ni would take up at the face is left out.", "The surface stress is rough: in our test on one face of a metal, it went from 0.8 to 1.9 N/m with the mesh and the thickness.", "The cut breaks 26.1 Ni–Ag (2.81 Å), 17.4 Ni–Ni (2.41 Å), 17.4 Zr–Ni (2.81 Å) and 8.7 Zr–Ag (2.94 Å) bonds per nm², for the two new faces together.", "The slab's two sides differ, so its energy and stress are their means, and any pair of numbers is in the order of the terminations.", "The slab is bare and stoichiometric. A learned potential (PET-OMat) chose its cut and starting positions, from which r²SCAN relaxed it, with its middle held. A reconstruction may have been missed, and no other thickness was tried."], "caution": "The crystal's structure or ground state is in some doubt; see the notes after the results.", "structure": {"cell": {"a": 6.781}, "sites": [["Zr", "4a", 0, 0, 0], ["Ni", "16e", 0.6243, 0.6243, 0.6243], ["Ag", "4c", 0.25, 0.25, 0.25]], "relaxed_in": "r²SCAN", "starting_structure": "a calculated one, made by putting other elements into a structure from the Materials Project or the Crystallography Open Database and relaxing it with the learned potential PET-OMat", "slab": {"atoms": 30, "thickness_A": 17.0, "surface_cell": {"a": 4.79, "b": 4.79, "gamma": 90.0}}}, "values": {"mean_surface_energy_J_per_m2": 2.38, "work_function_eV": [4.63, 4.57], "mean_tensile_surface_stress_averaged_over_directions_N_per_m": 2.1, "outer_atoms_move_out_from_slab_middle_A": [{"Ni": -0.06}, {"Ag": -0.09}]}, "ground_state": {"method": "r²SCAN", "program": "dft", "energy_above_hull_meV_per_atom": 0, "magnetic_order": "none", "kind_of_order_is_decided_in_this_method": false}, "notes_on_the_results": {"notes": ["Another cut of this face gives 2.34 J/m².", "The remaining notes are on the crystal's structure and ground state.", "The magnetic order is undecided, since the lowest states are too close to rank with confidence."]}, "run_times": {"this_property": ["The learned potential PET-OMat, first guess at the structure, which DFT may not use (6 atoms): 7 s on 4 vCPUs (AMD EPYC).", "The learned potential PET-OMat, screening and relaxations of candidate slabs, 3 runs (at most 112 atoms): from 39 s (1 face) to 2.5 min (7 faces) on 16 vCPUs, summing to 3.9 min.", "r²SCAN relaxation in a fixed cell, 5 runs (cell with vacuum): from 29 s (30 atoms, 64 k-points, 4 steps) to 2.5 min (60 atoms, 36 k-points, 4 steps) on 16 vCPUs, summing to 6.7 min.", "r²SCAN single point, 6 runs: from 36 s (24 atoms, 144 k-points, cell with vacuum) to 3.6 min (60 atoms, 64 k-points, cell with vacuum) on 16 vCPUs (Intel Xeon), summing to 11 min.", "r²SCAN single point, 3 runs (6 atoms): from 71 s (2,448 k-points) to 2.2 min (2,688 k-points) on 4 vCPUs (Intel Xeon), summing to 4.8 min.", "Together these used 6.1 vCPU-hours.", "These runs were for 5 cuts of its faces together."]}}